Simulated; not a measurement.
{"formula": "Zr3Fe2", "space_group": "P4/mmm", "property": "Bader charges", "method": {"name": "r²SCAN, with Bader's analysis of the density", "program": "our DFT code", "known_error": "In our tests on over 100 crystals, our DFT code's and VASP's mean charges of an element differed by 0.01 e in the median, and by about 0.3 e at most, in perchlorates, where our DFT code's match a calculation with all the electrons."}, "notes": ["Sites are numbered by element in the order of the structure's list, and are given only where an element's atoms differ by 0.05 e or more.", "A Bader charge is not an oxidation state: in a salt it's usually smaller, and in an alloy it also counts how the atoms share the space.", "Our own script averages the atoms' charges, and gives any maximum of the density on a bond between two like atoms of a non-metal or metalloid to those atoms.", "Electrons between the atoms, as in an electride, count as an atom's unless the density has a maximum there.", "The remaining notes are on the crystal's structure and ground state.", "r²SCAN puts the magnetic metals Cr, Fe and Co too low in energy beside many of their compounds, so one that has been made can seem unstable, most of all where that element is among its competing phases.", "r²SCAN can give a metal moments that are too large, or that the real one lacks, and can choose the wrong order."], "structure": {"cell": {"a": 3.229, "c": 16.908}, "sites": [["Zr", "1a", 0, 0, 0], ["Zr", "1d", 0.5, 0.5, 0.5], ["Zr", "2g", 0, 0, 0.1853], ["Zr", "2g", 0, 0, 0.3701], ["Fe", "2h", 0.5, 0.5, 0.093], ["Fe", "2h", 0.5, 0.5, 0.28]], "relaxed_in": "r²SCAN", "starting_structure": "a guess, made by putting other elements into a known structure and scaling its cell"}, "values": {"mean_charges_e": {"Zr": 0.85, "Fe": -1.27}, "charges_of_unlike_sites_e": {"Zr1": 1.22, "Zr2": -0.1, "Zr3": 1.21, "Zr4": 0.77, "Fe1": -1.23, "Fe2": -1.31}, "mean_basin_volumes_Å3": {"Zr": 17.1, "Fe": 18.4}}, "ground_state": {"method": "r²SCAN", "program": "our DFT code", "energy_above_hull_meV_per_atom": 112, "magnetic_order": "antiferromagnetic"}, "run_times": {"this_property": ["Our DFT code, r²SCAN single point with Bader charges (20 atoms, 242 k-points, spin-polarised): 31 s on 16 vCPUs (AMD EPYC)."]}}